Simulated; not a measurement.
{"formula": "GdCuOSe", "space_group": "P4/nmm", "property": "electronic permittivity and Born charges", "method": {"name": "HSE06 perturbation theory, with the ions held, on the structure from r²SCAN, in its magnetic order", "program": "dft", "known_error": "In our tests of HSE06 on 15 magnetic insulators, beside four in which it gave no value or didn't finish, the electronic permittivity was typically 6% from the measured one, and no crystal's mean error was much over 10%, except in two compounds of Eu, whose values were 20 and 51% too high."}, "notes": ["The indices and the reflectance, at normal incidence, hold well below the gap and above the vibrations, and the polarisability is by Clausius and Mossotti's relation. A single permittivity is a mean over directions, and the single index and the reflectance follow from the mean electronic permittivity. The principal indices are listed lowest first, and the birefringence is their spread.", "Tensors have x along a and y in the plane of a and b, and a Born tensor is that of the atom at its site's listed position, with a row for each direction of the field.", "The structure's stability wasn't tested in HSE06.", "The remaining notes are on the crystal's structure and ground state.", "The gap in r²SCAN is typically 20 to 30% too narrow, by our tests.", "r²SCAN can choose the wrong magnetic order, or give one to a crystal that really has none."], "values": {"electronic_permittivity": 6.59, "refractive_index": 2.57, "principal_refractive_indices": [2.451, 2.623, 2.623], "birefringence": 0.172, "reflectance_below_the_gap": 0.193, "electronic_polarisability_Å3_per_formula_unit": 10.4, "electronic_permittivity_tensor": [[6.88, 0, 0], [0, 6.88, 0], [0, 0, 6.01]], "born_charges_e": [{"site": "Gd", "mean": 4.47, "tensor": [[4.48, 0, 0], [0, 4.48, 0], [0, 0, 4.45]]}, {"site": "Cu", "mean": 0.83, "tensor": [[0.94, 0, 0], [0, 0.94, 0], [0, 0, 0.61]]}, {"site": "O", "mean": -3.11, "tensor": [[-3.01, 0, 0], [0, -3.01, 0], [0, 0, -3.32]]}, {"site": "Se", "mean": -2.19, "tensor": [[-2.41, 0, 0], [0, -2.41, 0], [0, 0, -1.75]]}]}, "structure": {"origin_choice": 2, "cell": {"a": 3.909, "c": 8.742}, "sites": [["Gd", "2c", 0.25, 0.25, 0.3677], ["Cu", "2a", 0.75, 0.25, 0], ["O", "2b", 0.75, 0.25, 0.5], ["Se", "2c", 0.25, 0.25, 0.8215]], "relaxed_in": "r²SCAN", "starting_structure": "a calculated one from the Materials Project"}, "ground_state": {"method": "r²SCAN", "program": "dft", "energy_above_hull_meV_per_atom": 0, "magnetic_order": "antiferromagnetic"}, "run_times": {"this_property": ["HSE06 single point (8 atoms, 32 k-points, spin-polarised): 19 s on 16 vCPUs (AMD EPYC).", "HSE06 DFPT permittivity and Born charges with their ground state (8 atoms, 32 k-points, 400-point k-mesh for the field's response in a reduced basis, 864-point k-mesh for the sum of the electric susceptibility, 18-point k-mesh for the exact exchange in that response, spin-polarised): 15 min on 32 vCPUs (AMD EPYC).", "Together these used 8.0 vCPU-hours."]}}